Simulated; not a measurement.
{"material": "amorphous SiO₂/largely crystalline HfO₂ with an oxide layer of 75% Ag and 25% Mo", "family": "dipole layers between amorphous silica and largely crystalline hafnia", "design": {"dopant": "Mo", "codopant": "Ag", "share": 75}, "added_cations_1e14_per_cm2": {"Ag": 5.44, "Mo": 1.81}, "method": "Learned potentials made this structure. NEP89 quenched the two films, and PET-MAD relaxed them, and then, with every mass set to 25 u, melted the middle of the stack at 5000 K, held it at 3200 K for 4.5 ps, cooled it to 1400 K in 9 ps and then to 100 K, and relaxed it. r²SCAN at 500 eV (PAW, Γ point, dipole correction) then relaxed it for up to 12 steps, towards 0.12 eV/Å. Atoms tagged 0 stayed where the potentials put them, and those tagged 2 moved as one body. The undoped stacks' and crystalline oxides' values were calculated beforehand in the DFT code, with the same PAW files. A threshold shift is the vacuum step of a blank, which is the same stack with a layer of HfO₂, less this stack's.", "check_against_measurements": "This method missed its check: for six elements, differences between mean shifts were 0.32 V off, where 0.25 was allowed and predicting no change gives 0.44. That supports a large change's direction, and not its size. The other quantities are unchecked. No measured shift was compared for Ag. No measured shift was compared for Mo.", "limits": "There is no silicon channel, gate metal or fixed charge, and the layer was put at the interface by hand. The potentials have no explicit long-range electrostatics. PET-MAD's energies favour large dipoles more than r²SCAN's do, so it probably exaggerates differences between layers. The slab's free faces can set its gap. The melt's height is fixed by an assumed volume for each oxide, which the added thickness mostly repeats.", "note": "This is one small glass. Its step scatters from glass to glass by 0.6 to 1.2 V, depending on the layer, so only the mean of many is a prediction. A state's shares are as the DFT code divides it among the atoms, and another division would give other shares.", "zero_of_the_shifts": "The blank only adds HfO₂ to HfO₂, which should shift nothing, yet its vacuum step lies 0.26 ± 0.05 V from that of the stack with no layer, for an unknown cause. So the zero of these shifts is unsure by about that much, and those from the blank were mostly more negative than the measured ones.", "threshold_shift_of_all_cells_V": {"mean": -0.892, "standard_error": 0.084, "cells": 124, "mean_from_the_stack_with_no_layer": -0.617}, "r2SCAN": {"vacuum_step_hafnia_less_silica_eV": 0.401, "slab_gap_eV": 2.18, "highest_filled_state_shares": {"O": 0.46, "Si": 0.0, "Hf": 0.03, "Ag": 0.51, "Mo": 0.0}, "lowest_empty_state_shares": {"O": 0.42, "Si": 0.01, "Hf": 0.02, "Ag": 0.02, "Mo": 0.53}, "threshold_shift_V": -1.546, "largest_force_left_eV_per_angstrom": 0.08, "dopants": {"Ag": {"effective_coordination_number": 2.88, "oxygen_bond_angstrom": 2.246, "share_of_its_oxygens_on_Si": 0.25, "share_of_its_oxygens_on_Hf": 0.62}, "Mo": {"effective_coordination_number": 3.92, "oxygen_bond_angstrom": 1.782, "share_of_its_oxygens_on_Si": 0.12, "share_of_its_oxygens_on_Hf": 0.5}}, "Si_O_Si_bridges": 46, "oxygens_on_one_Si": 4, "O_O_bonds": 0}, "structure_from_the_learned_potentials": {"cell_angstrom": [10.5, 10.5, 29.0], "elements": "O O O O O O O O O Si O O Si Si O Si Si Si O O O O O O O Si O O O O O Si O O O O O O O O O O Si Si Si O Si O O O Si O O O Si Si O O Si Si Si O Si O Si Si O O Si O Si Si O Hf O O Hf Hf Hf O O Hf Hf O O O O Hf O O O O Hf Hf Hf Hf Hf O O O O Hf Hf O O O Hf O Hf O O O Hf Hf O O Hf O O Hf O Hf O O O Hf Hf O O O O O O Hf O O O O O O O O O O Ag Ag O Ag O O Mo Ag O O O O O Ag Mo O Ag", "tags": "01101110110101000101001000100111001000011100110111111101000100000100111121112212122111121122111111222112222212221121222222121221111122122212111111111111111111111", "positions_angstrom": [[2.528, 2.356, 7.813], [2.883, 8.067, 11.137], [9.547, 0.518, 10.386], [9.384, 2.866, 5.54], [3.335, 2.714, 12.494], [5.522, 4.194, 12.51], [0.963, 1.765, 12.701], [5.701, 1.542, 8.198], [5.235, 2.029, 10.923], [1.748, 7.829, 9.992], [9.777, 0.232, 5.81], [0.888, 6.603, 10.604], [1.121, 2.605, 8.587], [0.256, 2.68, 11.589], [4.651, 5.591, 5.27], [5.046, 5.304, 8.425], [5.757, 1.38, 6.585], [9.917, 9.591, 9.799], [10.267, 6.33, 7.626], [9.134, 2.463, 11.802], [6.161, 8.542, 7.928], [0.676, 4.146, 8.43], [5.057, 9.353, 12.257], [8.3, 8.687, 6.258], [2.06, 7.514, 8.411], [2.782, 2.344, 6.194], [2.887, 0.192, 11.701], [6.246, 7.569, 5.485], [6.214, 5.723, 7.393], [9.241, 8.495, 10.799], [0.981, 9.255, 9.91], [10.273, 5.6, 11.164], [2.756, 3.814, 5.506], [6.211, 10.37, 6.111], [7.531, 2.236, 9.843], [10.495, 1.789, 7.745], [9.468, 9.701, 8.264], [2.093, 6.323, 6.101], [4.251, 1.66, 5.972], [4.39, 9.387, 9.698], [1.005, 2.308, 10.171], [6.605, 8.362, 10.448], [6.706, 8.83, 6.431], [8.045, 3.649, 6.126], [3.775, 9.444, 11.229], [5.452, 1.728, 13.67], [3.29, 5.213, 6.089], [7.538, 8.389, 12.804], [0.429, 4.289, 11.804], [4.871, 6.667, 9.336], [2.531, 1.352, 12.822], [5.585, 4.026, 9.269], [7.304, 0.249, 11.638], [9.254, 6.328, 12.214], [1.117, 7.121, 7.14], [8.298, 1.346, 10.954], [1.428, 1.684, 5.545], [7.371, 4.934, 5.298], [9.78, 4.975, 8.392], [4.977, 2.678, 12.451], [6.162, 5.963, 5.787], [6.855, 2.518, 6.15], [9.676, 9.382, 6.694], [8.59, 4.231, 7.566], [10.389, 1.69, 6.114], [5.465, 8.202, 9.31], [3.717, 4.89, 7.619], [0.492, 8.458, 6.448], [6.617, 9.277, 11.795], [9.262, 5.214, 9.918], [5.94, 2.444, 9.53], [9.024, 7.942, 12.308], [3.606, 9.086, 23.73], [3.748, 9.484, 18.274], [5.052, 5.309, 17.979], [8.538, 8.475, 18.608], [1.857, 2.685, 23.299], [1.857, 7.934, 23.297], [0.12, 4.16, 18.444], [7.108, 6.645, 23.666], [1.839, 5.372, 18.036], [3.606, 5.27, 22.199], [5.357, 7.933, 23.298], [0.357, 7.94, 19.482], [1.836, 10.453, 18.229], [2.539, 7.716, 17.435], [8.09, 8.756, 15.904], [0.11, 0.02, 22.199], [3.574, 8.003, 19.73], [3.679, 2.75, 19.407], [0.104, 3.836, 23.723], [5.355, 9.4, 21.91], [5.384, 1.673, 19.705], [7.056, 9.818, 17.925], [3.557, 3.972, 17.717], [1.875, 1.55, 19.562], [8.987, 6.756, 19.525], [0.535, 6.446, 15.718], [0.108, 6.646, 23.666], [3.608, 1.396, 23.672], [1.857, 4.149, 21.908], [10.421, 9.568, 18.43], [5.236, 6.647, 19.486], [8.859, 9.404, 21.906], [1.859, 1.423, 21.718], [8.86, 6.675, 21.712], [8.857, 2.683, 23.292], [0.108, 9.088, 23.724], [8.782, 1.748, 19.547], [7.104, 3.834, 23.719], [5.353, 1.421, 21.712], [7.108, 1.394, 23.663], [4.943, 1.03, 15.569], [2.006, 6.741, 19.577], [5.357, 6.672, 21.714], [4.506, 2.625, 16.612], [5.355, 2.684, 23.293], [8.856, 4.153, 21.905], [8.862, 1.424, 21.71], [0.106, 5.269, 22.197], [1.859, 6.671, 21.714], [7.107, 0.018, 22.197], [0.056, 0.261, 20.054], [3.607, 3.837, 23.725], [8.904, 0.39, 17.998], [7.106, 5.27, 22.197], [3.607, 0.019, 22.203], [0.177, 5.467, 20.098], [7.113, 5.996, 20.001], [5.274, 0.405, 18.204], [0.116, 2.762, 19.914], [3.573, 0.262, 20.082], [1.86, 9.398, 21.906], [8.858, 7.936, 23.294], [7.144, 0.218, 19.963], [3.606, 6.644, 23.669], [0.107, 1.395, 23.669], [5.354, 4.151, 21.903], [3.583, 5.476, 20.105], [7.107, 9.086, 23.723], [7.011, 2.783, 19.569], [6.717, 0.435, 16.166], [9.088, 2.998, 17.866], [5.674, 8.325, 18.321], [7.153, 4.398, 17.819], [7.24, 4.895, 11.398], [2.925, 4.781, 15.887], [2.824, 9.12, 14.48], [0.256, 9.376, 16.311], [3.03, 7.026, 14.592], [2.192, 6.448, 16.096], [8.23, 2.082, 16.108], [3.966, 9.933, 16.295], [2.85, 0.824, 14.304], [9.235, 5.612, 17.985], [1.644, 2.793, 17.836], [10.019, 8.512, 13.451], [1.707, 1.46, 16.086], [9.476, 9.361, 15.075], [9.191, 0.499, 14.657], [4.262, 5.578, 13.546]]}, "structure_after_r2SCAN": {"cell_angstrom": [10.5, 10.5, 29.0], "elements": "O O O O O O O O O Si O O Si Si O Si Si Si O O O O O O O Si O O O O O Si O O O O O O O O O O Si Si Si O Si O O O Si O O O Si Si O O Si Si Si O Si O Si Si O O Si O Si Si O Hf O O Hf Hf Hf O O Hf Hf O O O O Hf O O O O Hf Hf Hf Hf Hf O O O O Hf Hf O O O Hf O Hf O O O Hf Hf O O Hf O O Hf O Hf O O O Hf Hf O O O O O O Hf O O O O O O O O O O Ag Ag O Ag O O Mo Ag O O O O O Ag Mo O Ag", "tags": "01101110110101000101001000100111001000011100110111111101000100000100111121112212122111121122111111222112222212221121222222121221111122122212111111111111111111111", "positions_angstrom": [[2.528, 2.356, 7.813], [2.909, 8.092, 11.12], [9.57, 0.499, 10.397], [9.384, 2.866, 5.54], [3.373, 2.759, 12.4], [5.583, 4.211, 12.365], [1.005, 1.772, 12.674], [5.701, 1.542, 8.198], [5.254, 2.01, 10.871], [1.766, 7.836, 9.997], [9.777, 0.232, 5.81], [0.92, 6.598, 10.597], [1.121, 2.605, 8.587], [0.275, 2.68, 11.584], [4.651, 5.591, 5.27], [5.046, 5.304, 8.425], [5.757, 1.38, 6.585], [9.926, 9.578, 9.793], [10.267, 6.33, 7.626], [9.153, 2.468, 11.776], [6.161, 8.542, 7.928], [0.676, 4.146, 8.43], [5.073, 9.374, 12.229], [8.3, 8.687, 6.258], [2.06, 7.514, 8.411], [2.782, 2.344, 6.194], [2.916, 0.244, 11.599], [6.246, 7.569, 5.485], [6.214, 5.723, 7.393], [9.218, 8.434, 10.698], [0.99, 9.254, 9.9], [10.306, 5.602, 11.163], [2.756, 3.814, 5.506], [6.211, 10.37, 6.111], [7.568, 2.223, 9.808], [10.495, 1.789, 7.745], [9.468, 9.701, 8.264], [2.093, 6.323, 6.101], [4.251, 1.66, 5.972], [4.404, 9.397, 9.668], [1.011, 2.302, 10.16], [6.602, 8.345, 10.444], [6.706, 8.83, 6.431], [8.045, 3.649, 6.126], [3.796, 9.471, 11.201], [5.531, 1.775, 13.573], [3.29, 5.213, 6.089], [7.582, 8.385, 12.767], [0.457, 4.287, 11.792], [4.86, 6.668, 9.321], [2.586, 1.391, 12.743], [5.605, 4.022, 9.235], [7.321, 0.241, 11.604], [9.277, 6.325, 12.202], [1.117, 7.121, 7.14], [8.319, 1.34, 10.942], [1.428, 1.684, 5.545], [7.371, 4.934, 5.298], [9.78, 4.975, 8.392], [5.014, 2.707, 12.378], [6.162, 5.963, 5.787], [6.855, 2.518, 6.15], [9.676, 9.382, 6.694], [8.59, 4.231, 7.566], [10.389, 1.69, 6.114], [5.464, 8.199, 9.311], [3.717, 4.89, 7.619], [0.492, 8.458, 6.448], [6.633, 9.275, 11.783], [9.285, 5.213, 9.918], [5.976, 2.452, 9.513], [9.058, 7.946, 12.239], [3.821, 9.183, 23.453], [3.95, 9.563, 18.056], [5.275, 5.467, 17.675], [8.75, 8.573, 18.372], [2.072, 2.782, 23.023], [2.073, 8.031, 23.02], [0.32, 4.259, 18.195], [7.324, 6.742, 23.389], [2.011, 5.487, 17.771], [3.821, 5.367, 21.922], [5.572, 8.03, 23.021], [0.565, 8.037, 19.221], [2.051, 10.564, 17.987], [2.71, 7.805, 17.21], [8.321, 8.809, 15.72], [0.326, 0.118, 21.922], [3.789, 8.09, 19.496], [3.887, 2.85, 19.2], [0.32, 3.933, 23.446], [5.571, 9.498, 21.633], [5.602, 1.774, 19.423], [7.277, 9.894, 17.68], [3.773, 4.118, 17.545], [2.091, 1.655, 19.311], [9.197, 6.846, 19.257], [0.715, 6.543, 15.448], [0.323, 6.744, 23.389], [3.823, 1.493, 23.395], [2.073, 4.247, 21.631], [10.634, 9.664, 18.18], [5.461, 6.745, 19.22], [9.074, 9.502, 21.629], [2.074, 1.52, 21.441], [9.075, 6.772, 21.435], [9.072, 2.78, 23.016], [0.323, 9.185, 23.447], [8.993, 1.846, 19.27], [7.319, 3.931, 23.442], [5.569, 1.519, 21.435], [7.323, 1.492, 23.386], [5.126, 1.086, 15.501], [2.21, 6.849, 19.316], [5.572, 6.77, 21.437], [4.72, 2.742, 16.483], [5.57, 2.781, 23.016], [9.072, 4.25, 21.628], [9.078, 1.522, 21.433], [0.322, 5.366, 21.921], [2.075, 6.769, 21.437], [7.322, 0.115, 21.92], [0.262, 0.359, 19.787], [3.822, 3.934, 23.448], [9.118, 0.478, 17.726], [7.321, 5.367, 21.92], [3.822, 0.116, 21.926], [0.382, 5.565, 19.828], [7.326, 6.079, 19.724], [5.467, 0.52, 17.887], [0.317, 2.858, 19.66], [3.807, 0.354, 19.81], [2.075, 9.495, 21.629], [9.074, 8.034, 23.017], [7.332, 0.314, 19.676], [3.822, 6.742, 23.392], [0.322, 1.492, 23.392], [5.57, 4.248, 21.626], [3.792, 5.548, 19.793], [7.323, 9.183, 23.446], [7.226, 2.878, 19.281], [6.934, 0.466, 15.898], [9.331, 3.069, 17.587], [5.886, 8.426, 18.088], [7.358, 4.53, 17.412], [7.361, 4.878, 11.451], [3.105, 4.857, 15.679], [2.887, 9.173, 14.345], [0.497, 9.494, 16.064], [3.224, 7.107, 14.392], [2.36, 6.52, 15.884], [8.314, 2.227, 15.873], [4.167, 9.942, 16.073], [2.938, 0.854, 14.202], [9.444, 5.711, 17.71], [1.873, 2.921, 17.624], [10.143, 8.572, 13.242], [1.814, 1.63, 15.892], [9.676, 9.451, 14.877], [9.346, 0.569, 14.436], [4.456, 5.688, 13.387]]}, "run_times": ["melt and quench of 2 cells with the learned potential PET-MAD, 64 runs (161 atoms): 1,907 to 6,423 s each on 4 vCPUs (AMD EPYC, Intel Xeon).", "r²SCAN relaxation, 124 runs (161 atoms): 119 to 1,151 s each on 16 vCPUs (AMD EPYC, Intel Xeon).", "HSE06 single point, 4 runs (161 atoms): 482 to 932 s each on 16 vCPUs (AMD EPYC, Intel Xeon)."]}